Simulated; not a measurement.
{"formula": "Cs2AgBiF6", "space_group": "Fm-3m", "property": "band gap", "method": {"name": "HSE06, without phonons or spin–orbit coupling, but for the values that name the coupling", "program": "dft", "known_error": "In our tests on 56 compounds of Tl, Pb or Bi, HSE06 without spin–orbit coupling missed the measured gap by 0.5 eV on average, and was usually too wide."}, "notes": ["HSE06's band edges were sought on its k-mesh, at points where the ground state's bands lie at or near their edges, and where its own levels pointed to a narrower gap. So a place that symmetry doesn't fix is usually taken from those bands, and is only rough.", "The change that spin–orbit coupling makes to the gap is from HSE06 made self-consistent with it.", "In our tests on 16 gaps under 4 eV, HSE06 with the coupling was 0.2 eV narrower than measured on average, and it can be 1 eV narrower in an ionic crystal.", "Coordinates of k are in the reciprocal axes of the conventional cell."], "values": {"band_gap_eV": 4.31, "gap_type": "indirect", "valence_top_at": "X", "conduction_bottom_at": "L", "least_direct_gap_eV": 5.17, "least_direct_gap_at": "near k = (0.7, 0.49, 0.3)", "band_gap_with_spin_orbit_eV": 3.76, "least_direct_gap_with_spin_orbit_eV": 4.26}, "structure": {"cell": {"a": 9.358}, "sites": [["Cs", "8c", 0.25, 0.25, 0.25], ["Ag", "4a", 0, 0, 0], ["Bi", "4b", 0.5, 0.5, 0.5], ["F", "24e", 0.2588, 0, 0]], "relaxed_in": "r²SCAN", "starting_structure": "a calculated one from the Materials Project"}, "ground_state": {"method": "r²SCAN", "program": "dft", "energy_above_hull_meV_per_atom": 7, "band_gap_eV": 3.19, "band_gap_with_spin_orbit_eV": 2.73, "magnetic_order": "none"}, "run_times": {"this_property": ["HSE06 single point with band energies, 2 runs (10 atoms): 6 s (16 k-points, bands at 2 k-points) and 9 s (3×3×3 k-mesh, bands at 4 k-points) on 16 vCPUs (Intel Xeon).", "HSE06+SOC single point with band energies (10 atoms, 16 k-points, bands at 2 k-points): 18 s on 16 vCPUs (AMD EPYC).", "Together these used 8.8 vCPU-minutes."]}}